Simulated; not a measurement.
{"formula": "Sr3DyRhO6", "space_group": "R-3c", "property": "lattice thermal conductivity", "of": {"temperature_K": 300}, "method": {"name": "the phonons' Boltzmann equation with three-phonon, four-phonon and isotope scattering, and wave-like tunnelling between branches, on forces from r²SCAN", "program": "Our DFT code, phono3py 4.13 and FourPhonon 1.3, with our own scripts for the force constants", "known_error": "In our test of r²SCAN near 300 K on 44 crystals that are bonded in three dimensions, it lay typically 13% above single crystals' measured values and 50% above polycrystals', and one in ten was off by a factor of 2."}, "notes": ["The crystal is taken as perfectly ordered, and any mixing of its elements on one kind of site, as in a solid solution, would usually lower the conductivity, and greatly if their masses differ widely.", "The conductivity is a mean over directions, for the perfect lattice as it is at 0 K, whether or not that survives to this temperature.", "The force constants were fitted to the forces in 64 randomly displaced supercells, with Born charges found by perturbation theory in our DFT code with r²SCAN.", "The strongest bonds set the cubic forces' share, which says little of a loosely held atom.", "The carriers' medians are weighted by the heat that each mode carries, and that of the free path needn't be the product of the other two. These medians follow whichever modes still carry the heat, so more scattering can raise them.", "Branches are counted from the lowest at each wavevector.", "The phonons' mesh has 375 wavevectors, and a listed mode's share of the heat is that of all its equivalent wavevectors together. The modes nearest Γ also stand for the longer waves that the mesh misses, so their shares, and those of the lowest frequencies, depend on the mesh.", "Tunnelling between branches is in the conductivity, and is left out of the shares of the heat and of the medians.", "The 4f levels of Dy, which scatter phonons and hold heat in a real crystal, are left out.", "Wavevectors q are in the reciprocal axes of the conventional cell.", "Our tests of these vibrations against measurement had no crystal with a partly filled 4f shell in the core.", "The remaining notes are on the crystal's structure and ground state.", "Dy is calculated as trivalent, with its 4f electrons held in the core, so their moment and levels are left out. Its PAW file is pslibrary's, regenerated with an added f projector that was set by agreement with VASP.", "The gap in r²SCAN is usually too narrow, but the 4f levels that are left out, above all Pr's and Tb's, can really lie inside a wide gap, and make the real one narrower still."], "structure": {"cell": {"a": 9.777, "c": 11.318}, "sites": [["Sr", "18e", 0.3695, 0, 0.25], ["Dy", "6a", 0, 0, 0.25], ["Rh", "6b", 0, 0, 0], ["O", "36f", 0.0224, 0.1789, 0.3876]], "relaxed_in": "r²SCAN", "starting_structure": "a calculated one from the Materials Project"}, "values": {"conductivity_W_per_m_K": 5.3, "conductivity_by_axis_W_per_m_K": {"a": 4.2, "b": 4.2, "c": 7.5}, "isotopically_pure_conductivity_W_per_m_K": 5.4, "conductivity_in_100_nm_grains_W_per_m_K": 3.8, "conductivity_by_axis_within_one_100_nm_grain_W_per_m_K": {"a": 3.0, "b": 3.0, "c": 5.3}, "frequency_below_which_heat_is_carried_in_100_nm_grains_cm-1": {"50%": 81, "90%": 197}, "percent_of_heat_by_the_lowest_three_branches_in_100_nm_grains": 59, "lattice_thermal_diffusivity_mm2_per_s": 2.2, "isochoric_heat_capacity_MJ_per_m3_K": 2.43, "heat_carriers": {"median_free_path_nm": 28, "median_speed_km_per_s": 2.9, "median_lifetime_ps": 8.3, "percent_of_heat_capacity_that_carries_half_the_heat": 0.96}, "frequency_below_which_heat_is_carried_cm-1": {"50%": 66, "90%": 162}, "percent_of_heat_by_frequency_cm-1": {"0 to 25": 9, "25 to 50": 28, "50 to 75": 20, "75 to 100": 21, "100 to 125": 6, "125 to 150": 5, "150 to 175": 3, "175 to 200": 2, "200 to 225": 1, "225 to 250": 1, "over 250": 4}, "percent_of_heat_by_branch": {"1": 19, "2": 24, "3": 27, "4": 6, "5": 4, "6": 1, "7 to 66": 19}, "modes_that_carry_the_most_heat": [{"branch": 3, "at": "q = (1/5, 0, 0)", "equivalent_wavevectors": 6, "frequency_cm-1": 41, "speed_km_per_s": 5.2, "lifetime_ps": 24, "percent_of_heat": 5.3}, {"branch": 3, "at": "q = (0, 0, 1/5)", "equivalent_wavevectors": 2, "frequency_cm-1": 37, "speed_km_per_s": 6.2, "lifetime_ps": 63, "percent_of_heat": 5.1}, {"branch": 1, "at": "q = (1/5, 0, 0)", "equivalent_wavevectors": 6, "frequency_cm-1": 23, "speed_km_per_s": 2.9, "lifetime_ps": 42, "percent_of_heat": 3.0}, {"branch": 2, "at": "q = (1/5, 0, 0)", "equivalent_wavevectors": 6, "frequency_cm-1": 25, "speed_km_per_s": 3.1, "lifetime_ps": 36, "percent_of_heat": 3.0}, {"branch": 2, "at": "q = (0, 1/5, 1/5)", "equivalent_wavevectors": 6, "frequency_cm-1": 33, "speed_km_per_s": 3.3, "lifetime_ps": 37, "percent_of_heat": 2.7}, {"branch": 3, "at": "q = (0, 1/5, 1/5)", "equivalent_wavevectors": 6, "frequency_cm-1": 53, "speed_km_per_s": 5.3, "lifetime_ps": 14, "percent_of_heat": 2.6}, {"branch": 3, "at": "q = (1/5, 0, 1/5)", "equivalent_wavevectors": 6, "frequency_cm-1": 56, "speed_km_per_s": 5.5, "lifetime_ps": 12, "percent_of_heat": 2.5}, {"branch": 2, "at": "q = (1/5, 0, 1/5)", "equivalent_wavevectors": 6, "frequency_cm-1": 32, "speed_km_per_s": 3.2, "lifetime_ps": 35, "percent_of_heat": 2.5}], "heat_capacity_weighted_anharmonic_linewidth_percent_of_frequency": 1.7, "cubic_forces_at_classical_thermal_displacements_percent_of_harmonic": 15, "four_phonon_percent_of_heat_carrying_phonons_scattering": 5, "tunnelling_percent_of_conductivity": 8}, "ground_state": {"method": "r²SCAN", "program": "our DFT code", "energy_above_hull_meV_per_atom": 0, "magnetic_order_without_4f_moments": "none"}, "notes_on_the_results": {"notes": ["The conductivity would be 5% higher without four-phonon scattering, and unchanged in the relaxation-time approximation.", "Our own correction for the longest sound waves, which phono3py's mesh samples poorly, gives 12% of the conductivity.", "The grains' walls are taken to scatter every phonon. The conductivity in grains includes 0.42 W/(m K) of tunnelling, which was calculated again with the walls' scattering added to the modes' widths. The values by axis within one grain include tunnelling.", "Tunnelling isn't calculated again for the mean values without four-phonon scattering and with one isotope of each element, but is held at 0.42 W/(m K).", "By the fitted force constants, the lowest optical mode at Γ is 95 cm⁻¹, moving the atoms mostly perpendicular to c, with 64% of its kinetic energy on Dy and 28% on Sr; and the lowest mode of the waves that double the cell, at q = (1/2, 0, 1/2), is 66 cm⁻¹, moving the atoms mostly perpendicular to c, with 40% of its kinetic energy on Sr, 35% on Dy, 14% on O and 11% on Rh. A mode can be low because its atoms are heavy, so these shares needn't show which atom is held most loosely.", "A separate calculation of its harmonic spectrum, by frozen waves, found no imaginary mode at its own wavevectors."]}, "run_times": {"this_property": ["Drawing of randomly displaced supercells: 2 s on 4 vCPUs (AMD EPYC).", "Our DFT code, r²SCAN single point, 56 runs: from 10 s (66 atoms, 2×2×2 k-mesh) to 38 s (110 atoms, 2×2×2 k-mesh) on 16 vCPUs (AMD EPYC), summing to 16 min.", "Our DFT code, r²SCAN single point, 12 runs (66 atoms, 4 k-points): 29 to 32 s each on 4 vCPUs (AMD EPYC), summing to 6.0 min.", "Our DFT code, r²SCAN DFPT permittivity and Born charges with their ground state (22 atoms, 54 k-points, 96-point k-mesh for the field's response in a reduced basis): 3.0 min on 16 vCPUs (AMD EPYC).", "phono3py and FourPhonon, phonon Boltzmann transport with three-phonon scattering and randomly sampled four-phonon processes, after a fit of force constants to given forces (22 atoms, 375 three-phonon q-points): 10 min on 16 vCPUs (Intel Xeon).", "Together these used 8.1 vCPU-hours."]}}